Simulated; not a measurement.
{"formula": "Zn4O(AsO4)2", "space_group": "P2_1/c", "property": "point defect", "of": {"defect": "Ni on Zn's site", "site": ["Zn", "4e", 0.295, 0.7428, 0.9578]}, "method": {"name": "r²SCAN supercell at one k-point, searched from several starting structures in PBEsol, corrected for its size, and set against HSE06's band edges", "program": "VASP 6.6.1, with our DFT code for the band edges and the permittivity, and pydefect 0.10.1 for the correction", "known_error": "Twenty-nine levels of Ti to Cu, nearly all in tetrahedral semiconductors, were 0.2 eV from measured ones on average, but both in gaps of over 3.5 eV were 0.8 too high; formation energies were 0.5 eV off for Schottky and Frenkel pairs, nearly all in halides, and a like calculation of neutral oxygen vacancies was 0.8 eV off."}, "notes": ["An electron that might trap itself beside it wasn't sought. Only the nearest neighbours are listed, so longer bonds may be left out.", "The remaining notes are on the crystal's structure and ground state.", "The gap of an oxide of Zn, Cd, In or tetravalent Sn in r²SCAN is often half the real one."], "caution": "Some of these results are doubtful; see the notes after them.", "values": {"stable_charges": null, "transition_levels": null, "formation_energy_with_fermi_level_at_valence_band_top_eV": null, "formation_energy_with_fermi_level_in_mid_gap_eV": null}, "structure": {"cell": {"a": 9.798, "b": 8.184, "c": 10.41, "beta": 120.9}, "sites": [["Zn", "4e", 0.0162, 0.1927, 0.0059], ["Zn", "4e", 0.295, 0.7428, 0.9578], ["Zn", "4e", 0.3457, 0.1816, 0.5226], ["Zn", "4e", 0.3986, 0.0207, 0.8453], ["As", "4e", 0.0013, 0.5166, 0.2146], ["As", "4e", 0.3431, 0.5048, 0.7348], ["O", "4e", 0.022, 0.0001, 0.1363], ["O", "4e", 0.055, 0.6572, 0.8867], ["O", "4e", 0.1053, 0.1709, 0.4043], ["O", "4e", 0.1931, 0.5725, 0.2838], ["O", "4e", 0.2604, 0.6631, 0.6154], ["O", "4e", 0.278, 0.1799, 0.1547], ["O", "4e", 0.3246, 0.5244, 0.8869], ["O", "4e", 0.4545, 0.0147, 0.6927], ["O", "4e", 0.4947, 0.1742, 0.0087]], "relaxed_in": "r²SCAN", "starting_structure": "a measured one from the Crystallography Open Database"}, "ground_state": {"method": "r²SCAN", "program": "our DFT code", "energy_above_hull_meV_per_atom": 0, "magnetic_order": "none"}, "notes_on_the_results": {"notes": ["Charges from +2 to −2 were calculated, in a supercell of 120 atoms whose images lie 10.4 Å apart. There, at one mean-value k-point, away from Γ, VASP relaxed 30 defect structures with PBEsol, and then, with r²SCAN, the best at each charge that the defect held. A relaxation stops, often at its first step in the second functional, once it is predicted to gain under 4 meV more in the first or 8 meV in the second, and that gain is counted. One that runs out of steps may have up to 50 meV left. The size correction (after Kumagai and Oba) uses a static permittivity of 8.8 to 14.5 by axis. Of three sites it is on the one that is lowest at a charge of 0, by 0.44 and 0.89 eV in PBEsol. Its other charges were started only there, and on another site its levels may differ. Of the four sites that Zn has, only three were calculated.", "The band edges are HSE06's, by our DFT code, 3.8 eV apart. Aligned by the mean electrostatic potential, HSE06's valence-band top lies 0.90 eV below r²SCAN's, and its conduction-band bottom 0.44 eV above r²SCAN's, whose gap is 2.46 eV with the supercell's settings. Unless it is said below, a deep level stays put while those edges move, so its depth changes by that edge's shift.", "The defect's levels aren't settled, since at a charge of −2 a run didn't finish or didn't settle.", "The study goes on without counting those runs of the defect, so none of the numbers below is settled. As the Fermi level rises through the gap, the defect's charge goes from +1 to 0. (+1/0) lies 1.15 eV above the valence-band top and 2.66 eV below the conduction-band bottom.", "At a charge of 0, with two unpaired electrons and 87% of the atoms' spin on one Ni, it has 5 O at 1.96 to 2.22 Å, where Zn had 5 O at 1.99 to 2.19 Å (of which 1 O is now 2.74 Å away), and lies 0.5 Å off the site. At a charge of +1, with one unpaired electron and 78% of the atoms' spin on one Ni, it has 5 O at 1.88 to 2.10 Å, where Zn had 5 O at 1.99 to 2.19 Å.", "Formation energy, not settled: 0.36 eV with the Fermi level in mid-gap (−0.79 eV at the valence-band top and 0.36 eV at the conduction-band bottom), under the conditions of growth that favour the defect most, with chemical potentials, counted from the elements at 0 K, of −1.27 eV for Ni and −2.18 eV for Zn, in equilibrium with solid Zn₇O₂(AsO₆)(AsO₄) (structure by analogy), solid Zn₃(AsO₄)₂ from the Materials Project and solid Ni₁₇O₄(AsO₆)₂(AsO₄)₄ from the Materials Project. Where the energy is below zero, the defect would form until it had moved the Fermi level.", "At a charge of +1 the defect can capture an electron from the conduction-band bottom, which frees 2.66 eV. Its luminescence isn't settled, since its levels aren't, so these numbers are only for information. The atoms then move, by 5.2 amu^½ Å in mass-weighted distance, and give 0.82 eV to phonons, so the emission peaks at 1.84 eV. Of that relaxation, 0.31 eV is the correction for the cell's size, mostly for the ions' polarisation beyond it. The motion and its forces are only those within the cell. By the forces that set off that motion, the phonons' mean energy is 77 meV, and so the Huang–Rhys factor is 11. That makes the band 0.59 eV wide at half its height in the cold, and 0.62 eV at 300 K. The two states' parabolas cross 1.0 eV up, which is the classical barrier to capture without light. Any error in HSE06's gap passes into these energies.", "At a charge of +2 and −2 at least one starting structure didn't settle, or rearranged the whole cell, and is left out. Where Ni has a partly filled d or f shell, its levels are less sure, since r²SCAN misplaces such a shell. At a charge of +2 a state with two unpaired electrons lay lowest in PBEsol, but had some of its charge in a band. So the one that was kept, with no unpaired electrons, may be an excited state, and that charge more stable than it seems.", "Another form of this crystal is 1 meV per atom lower, so this one may be unstable to a distortion that this supercell can't hold."]}, "run_times": {"this_property": ["Our DFT code, r²SCAN single point (60 atoms, 16 k-points): 12 s on 16 vCPUs (AMD EPYC).", "Our DFT code, HSE06 single point with band energies (60 atoms, 20 k-points, bands at 1 k-point): 49 min on 32 vCPUs (AMD EPYC).", "Our DFT code, r²SCAN single point with band energies (60 atoms, 36 k-points, bands at 4 k-points): 19 s on 16 vCPUs (AMD EPYC).", "Our DFT code, r²SCAN DFPT Γ-point phonons, permittivity and Born charges with their ground state (60 atoms, 24 k-points, further k-points of its own for the field's response): 12 min on 16 vCPUs (AMD EPYC).", "pydefect, finite-size charge corrections, 29 runs: 2 to 4 s each on 4 vCPUs (AMD EPYC), summing to 86 s.", "Its runs, timed or not, include those on the perfect crystal, and any on an element, but not those behind its hull of competing phases."]}}